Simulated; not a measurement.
{"formula": "Cd4ZnTe5", "space_group": "R3m", "property": "point defect", "of": {"defect": "Li on Zn's site"}, "method": {"name": "r²SCAN+rVV10 supercell at one k-point, searched from several starting structures in PBEsol, corrected for its size, and set against HSE06's band edges", "program": "VASP 6.6.1, with our DFT code for the band edges and the permittivity, and pydefect 0.10.1 for the correction", "known_error": "Twenty-four acceptors' levels were 0.26 eV from measured ones on average, and mostly too deep; formation energies were 0.5 eV off for Schottky and Frenkel pairs, nearly all in halides, and a like calculation of neutral oxygen vacancies was 0.8 eV off."}, "notes": ["Charges from +1 to −1 were calculated, in a supercell of 70 atoms whose images lie 12.0 Å apart. There, at one mean-value k-point, away from Γ, VASP relaxed ten defect structures with PBEsol, and then, with r²SCAN+rVV10, the best at each charge that the defect held. A relaxation stops, often at its first step in the second functional, once it is predicted to gain under 4 meV more in the first or 8 meV in the second, and that gain is counted. One that runs out of steps may have up to 50 meV left. The size correction (after Kumagai and Oba) uses a static permittivity of 10.5 to 10.7 by axis.", "Only the nearest neighbours are listed, so longer bonds may be left out.", "The remaining notes are on the crystal's structure and ground state.", "Without spin–orbit coupling, a narrow gap in r²SCAN+rVV10 of a compound of Sb, Te, Hg or Tl can be too wide as well as too narrow.", "With spin–orbit coupling a gap in r²SCAN+rVV10 is usually too narrow, so it needn't be nearer the real one than the gap without."], "structure": {"cell": {"a": 4.543, "c": 55.94}, "sites": [["Cd", "3a", 0, 0, 0], ["Cd", "3a", 0, 0, 0.1969], ["Cd", "3a", 0, 0, 0.4015], ["Cd", "3a", 0, 0, 0.5985], ["Zn", "3a", 0, 0, 0.7997], ["Te", "3a", 0, 0, 0.1465], ["Te", "3a", 0, 0, 0.3512], ["Te", "3a", 0, 0, 0.5482], ["Te", "3a", 0, 0, 0.7526], ["Te", "3a", 0, 0, 0.9497]], "relaxed_in": "r²SCAN+rVV10", "starting_structure": "a calculated one from the Alexandria database"}, "values": {"host_band_gap_eV": 1.57, "stable_charges": [0, -1], "transition_levels": [{"charges": "0/-1", "above_valence_band_eV": 0.06, "below_conduction_band_eV": 1.51, "kind": "shallow acceptor"}], "formation_energy_with_fermi_level_at_valence_band_top_eV": {"+1": 1.02, "0": 0.61, "-1": 0.67}, "formation_energy_with_fermi_level_in_mid_gap_eV": -0.11, "growth_for_these_energies": {"favours_the_defect": "most", "chemical_potentials_from_elements_at_0_K_eV": {"Li": -1.77, "Zn": -1.07}, "in_equilibrium_with": ["the phases into which the crystal would decompose, in its place", "elemental Te", "solid ZnTe from the Materials Project", "solid Li₂Te from the Materials Project"]}}, "ground_state": {"method": "r²SCAN+rVV10", "program": "our DFT code", "energy_above_hull_meV_per_atom": 14, "magnetic_order": "none"}, "notes_on_the_results": {"notes": ["Aligned by the mean electrostatic potential, HSE06's valence-band top lies 0.23 eV below r²SCAN+rVV10's, and its conduction-band bottom 0.21 eV above r²SCAN+rVV10's, whose gap is 1.14 eV with the supercell's settings. These values leave out spin–orbit coupling, which narrows the ground state's gap by 0.26 eV. Unless it is said below, a deep level stays put while those edges move, so its depth changes by that edge's shift.", "The level (0/−1) is shallow: no deeper state of its hole was found by a search that began in PBEsol, and a hydrogen-like model with a calculated band mass of 0.53 free-electron masses binds it by roughly 0.064 eV. No positive state was found to be stable in the gap (though the crossing (+1/−1) lies only 0.18 eV inside the valence band).", "At a charge of −1, it has 4 Te at 2.72 to 2.83 Å, where Zn had 4 Te at 2.64 to 2.73 Å.", "At a charge of +1 it or the atoms near it can rearrange, but the best such structure that was found misses being stable by 0.42 eV where it comes nearest: it has 4 Te at 2.70 to 2.96 Å, where Zn had 4 Te at 2.64 to 2.73 Å, and lies 0.7 Å off the site, and one Te atom has moved 1.0 Å off its site, and two Te have formed a bond of 2.86 Å.", "These energies put the crystal 14 meV per atom above its competing phases of other formulas, which is within the functional's error, so it is taken as level with them, which narrows the chemical potentials' range or fixes them.", "With the Fermi level less than 0.90 eV below the conduction-band bottom its energy is below zero, so it would form until it had pushed the Fermi level back."]}, "run_times": {"this_property": ["Our DFT code, r²SCAN single point, 2 runs (10 atoms): 5 s (25 k-points) and 25 s (128 k-points) on 4 vCPUs.", "Our DFT code, r²SCAN single point with band energies (10 atoms, 25 k-points, bands at 35 k-points): 5 s on 16 vCPUs (AMD EPYC).", "Our DFT code, r²SCAN single point with band energies, 2 runs (10 atoms): 9 s (64 k-points, bands at 4 k-points) and 12 s (25 k-points, bands at 7 k-points) on 4 vCPUs (Intel Xeon 6975P-C).", "Our DFT code, HSE06 single point with band energies (10 atoms, 49 k-points, bands at 1 k-point): 85 s on 16 vCPUs (AMD EPYC).", "Our DFT code, r²SCAN DFPT Γ-point phonons, permittivity and Born charges with their ground state (10 atoms, 100 k-points, 200-point k-mesh for the density and further k-points of its own for the field's response): 9 s on one H100 GPU.", "pydefect, finite-size charge corrections, 10 runs: 2 to 3 s each on 4 vCPUs (AMD EPYC), summing to 27 s.", "Its runs, timed or not, include those on the perfect crystal, and any on an element, but not those behind its hull of competing phases."]}}